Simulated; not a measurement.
{"formula": "NaZnAs", "space_group": "P4/nmm", "property": "band gap under pressure", "method": {"name": "r²SCAN, from cells of slightly less and more volume with the shape and atoms relaxed, at 0 K", "program": "dft", "known_error": "In our tests of r²SCAN on nine mostly stiff crystals without moments, the gap's dE/d ln V was on average 1.0 eV from the measured one and its dE/dP 7 meV per GPa, though a soft crystal's error per GPa can be many times that."}, "values": {"gap_slope_with_pressure_meV_per_GPa": 33.2, "gap_slope_with_log_volume_eV": -1.43, "least_direct_gap_slope_with_log_volume_eV": -1.43, "hydrostatic_bulk_modulus_GPa": 43.0}, "structure": {"origin_choice": 2, "cell": {"a": 4.141, "c": 7.053}, "sites": [["Na", "2c", 0.25, 0.25, 0.3512], ["Zn", "2a", 0.75, 0.25, 0], ["As", "2c", 0.25, 0.25, 0.7829]], "relaxed_in": "r²SCAN", "starting_structure": "a calculated one from the Materials Project"}, "ground_state": {"method": "r²SCAN", "program": "dft", "energy_above_hull_meV_per_atom": 0, "band_gap_eV": 0.94, "magnetic_order": "none"}, "notes_on_the_results": {"notes": ["With 2% less and more volume (steps of 0.02 in ln V), and the shape and atoms relaxed, the pressure changes by +0.91 and −0.82 GPa, which is a bulk modulus of 43.0 GPa. Each 1% of volume changes a by 0.28% and c by 0.43%.", "The r²SCAN gap changes by +27 meV when squeezed and by −30 meV when stretched, so dE/d ln V is −1.43 eV and dE/dP is 33.2 meV per GPa.", "The gap stays direct, so the least direct gap has nearly the same slope.", "The remaining notes are on the crystal's structure and ground state.", "At its size, the gap in r²SCAN is typically 20 to 40% too narrow, by our tests, and can be under half the real one."]}, "run_times": {"this_property": ["r²SCAN relaxation in a fixed cell, 5 runs (6 atoms, 300 k-points): from 13 s (1 step) to 21 s (4 steps) on 4 vCPUs (AMD EPYC), summing to 88 s.", "r²SCAN single point with band energies, 3 runs (6 atoms, 192 k-points, bands at 42 k-points): 11 to 12 s each on 4 vCPUs (AMD EPYC), summing to 35 s.", "Together these used 8.2 vCPU-minutes."]}}